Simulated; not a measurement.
{"formula": "Li2FeSiO4", "space_group": "Pnma", "property": "Bader charges", "method": {"name": "r²SCAN+U (U = 2.5 eV on Fe), with Bader's analysis of the density", "program": "our DFT code", "known_error": "In our tests on over 100 crystals, our DFT code's and VASP's mean charges of an element differed by 0.01 e in the median, and by about 0.3 e at most, in perchlorates, where our DFT code's match a calculation with all the electrons."}, "notes": ["A Bader charge is not an oxidation state: in a salt it's usually smaller, and in an alloy it also counts how the atoms share the space.", "Our own script averages the atoms' charges, and gives any maximum of the density on a bond between two like atoms of a non-metal or metalloid to those atoms.", "The remaining notes are on the crystal's structure and ground state.", "In our tests on oxides, the gap in r²SCAN with a U missed measured ones by 0.5 eV on average, and was about as often too wide as too narrow.", "r²SCAN+U can choose the wrong magnetic order, or give one to a crystal that really has none."], "caution": "The crystal's structure or ground state is in some doubt; see the notes after the results.", "values": {"mean_charges_e": {"Li": 0.9, "Fe": 1.42, "Si": 3.31, "O": -1.63}, "mean_basin_volumes_Å3": {"Li": 3.0, "Fe": 11.8, "Si": 2.8, "O": 15.8}}, "structure": {"cell": {"a": 10.585, "b": 6.304, "c": 5.025}, "sites": [["Li", "8d", 0.169, 0.0056, 0.2085], ["Fe", "4c", 0.4167, 0.25, 0.2978], ["Si", "4c", 0.0836, 0.25, 0.6955], ["O", "4c", 0.0912, 0.25, 0.3699], ["O", "4c", 0.435, 0.25, 0.7179], ["O", "8d", 0.1561, 0.0389, 0.8092]], "relaxed_in": "r²SCAN+U (U = 2.5 eV on Fe)", "starting_structure": "a calculated one from the Materials Project"}, "ground_state": {"method": "r²SCAN+U", "program": "our DFT code", "energy_above_hull_meV_per_atom": 6, "magnetic_order": "antiferromagnetic"}, "notes_on_the_results": {"notes": ["The remaining notes are on the crystal's structure and ground state.", "The crystal lies 6 meV per atom above another structure of this formula, one from the Materials Project in space group Pnma too but with its atoms arranged differently.", "The lowest calculated mixture of competing phases rests on the fitted energy of Fe, with which that metal's compounds are usually off by 0.1 eV for each of its atoms, and seldom by over 0.3. Alloys and other metal-rich compounds of Fe are left out in r²SCAN+U, and one of them might lower the mixture."]}, "run_times": {"this_property": ["Our DFT code, r²SCAN+U single point with Bader charges (64 atoms, 60 k-points, spin-polarised): 1.9 min on 16 vCPUs (AMD EPYC)."]}}